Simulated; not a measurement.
{"formula": "K2PaBr6", "space_group": "P2_1/c", "property": "Bader charges", "method": {"name": "r²SCAN+rVV10, with Bader's analysis of the density", "program": "our DFT code", "known_error": "In our tests on over 100 crystals, our DFT code's and VASP's mean charges of an element differed by 0.01 e in the median, and by about 0.3 e at most, in perchlorates, where our DFT code's match a calculation with all the electrons."}, "notes": ["A Bader charge is not an oxidation state: in a salt it's usually smaller, and in an alloy it also counts how the atoms share the space.", "Our own script averages the atoms' charges, and gives any maximum of the density on a bond between two like atoms of a non-metal or metalloid to those atoms.", "The values leave out spin–orbit coupling.", "The remaining notes are on the crystal's structure and ground state.", "Few compounds of Pa have been made, so a missing competing phase is likelier than usual.", "A partly filled 5f shell has several states in r²SCAN, and a calculation can end in one that is up to 0.1 eV per atom above the lowest, with another gap and another ranking of the magnetic orders.", "r²SCAN puts the filled 5f levels of protactinium too high and the empty ones too low, so the real gap may be much wider than r²SCAN's, as it was by 1.5 to 2 eV in our tests of three dioxides.", "With spin–orbit coupling a gap in r²SCAN+rVV10 is usually too narrow, so it needn't be nearer the real one than the gap without.", "r²SCAN+rVV10 can choose the wrong magnetic order, or give one to a crystal that really has none."], "caution": "The crystal's structure or ground state is in some doubt; see the notes after the results.", "structure": {"cell": {"a": 7.365, "b": 8.133, "c": 12.635, "beta": 123.91}, "sites": [["K", "4e", 0.2806, 0.09, 0.7488], ["Pa", "2a", 0, 0, 0], ["Br", "4e", 0.1568, 0.0224, 0.258], ["Br", "4e", 0.2267, 0.7028, 0.0479], ["Br", "4e", 0.3646, 0.1814, 0.05]], "relaxed_in": "r²SCAN+rVV10", "starting_structure": "a calculated one from the Alexandria database"}, "values": {"mean_charges_e": {"K": 0.86, "Pa": 2.3, "Br": -0.67}, "mean_basin_volumes_Å3": {"K": 21.9, "Pa": 20.5, "Br": 41.4}}, "ground_state": {"method": "r²SCAN+rVV10", "program": "our DFT code", "energy_above_hull_meV_per_atom": 0, "magnetic_order": "ferromagnetic", "kind_of_order_is_decided_in_this_method": false}, "notes_on_the_results": {"notes": ["The remaining notes are on the crystal's structure and ground state.", "The ground state's moments on protactinium are the spins alone, without the orbital moments that spin–orbit coupling brings. The real moments on protactinium, and their order, may be quite different, or they may vanish.", "The magnetic order is undecided, since the lowest states are too close to rank with confidence. The spins lie 7.4 Å or more apart and hardly couple, so they would be paramagnetic at all but the lowest temperatures."]}, "run_times": {"this_property": ["Our DFT code, r²SCAN+rVV10 single point with Bader charges (18 atoms, 72 k-points, spin-polarised): 61 s on 16 vCPUs (Intel Xeon)."]}}